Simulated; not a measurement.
{"series": "Exchange of X in SbX3 with HF, in the gas", "what_changes": "the ligand X", "about": "These values are gathered from the members' own records, and the series may have further members that aren't given here. A pair of members is compared in the methods that have both. The methods disagree on it if two put it in opposite orders, each by more than any stated margin, and it's otherwise too close to tell if one is within that margin. Signs are counted likewise. A percentage is null where the mean size is within the margin. Agreement between methods doesn't show that they're right.", "quantities": [{"quantity": "the reaction's enthalpy at 298 K, in kJ/mol", "methods_and_checks": ["Single points, in Gaussian bases, on PBE0-D3(BJ) structures, with shared vibrational and spin–orbit terms. CCSD(T) is in a triple-zeta basis, with MP2's correction to quadruple zeta. A member may never have been made. The check that follows covers only the members that are marked as within it. On 30 measured exchange enthalpies (nearly all the mean, per ligand, of replacing all of a centre's halides, methyls or hydrides with HF or water), ωB97M-V is off by a mean of 5 kJ/mol (11%), and passes the marks that were set beforehand."], "members": [{"member": "SbH3 (X = H)", "ωB97M-V": -16.8, "PBE0-D3(BJ)": -7.8, "r²SCAN-D4": -23.1, "ωB97M(2)": -15.3, "CCSD(T)": -8.5}, {"member": "SbMe3 (X = Me)", "ωB97M-V": -85.0, "PBE0-D3(BJ)": -76.8, "r²SCAN-D4": -91.9, "ωB97M(2)": -82.7, "CCSD(T)": -73.1}, {"member": "SbEt3 (X = Et)", "ωB97M-V": -83.1, "PBE0-D3(BJ)": -74.8, "r²SCAN-D4": -89.8, "ωB97M(2)": -79.9, "CCSD(T)": -69.4}, {"member": "Sb(SiMe3)3 (X = SiMe3, trimethylsilyl)", "ωB97M-V": 22.3, "PBE0-D3(BJ)": 38.9, "r²SCAN-D4": 16.6, "ωB97M(2)": 27.3, "CCSD(T)": 37.0}, {"member": "SbBr3 (X = Br)", "ωB97M-V": 22.2, "PBE0-D3(BJ)": 35.2, "r²SCAN-D4": 21.9, "ωB97M(2)": 25.3, "CCSD(T)": 31.2}, {"member": "SbI3 (X = I)", "ωB97M-V": 34.0, "PBE0-D3(BJ)": 50.5, "r²SCAN-D4": 33.6, "ωB97M(2)": 39.6, "CCSD(T)": 46.5}, {"member": "Sb(NMe2)3 (X = NMe2, dimethylamido)", "ωB97M-V": -69.9, "PBE0-D3(BJ)": -65.1, "r²SCAN-D4": -76.0, "ωB97M(2)": -66.4, "CCSD(T)": -57.7}, {"member": "Sb(OEt)3 (X = OEt, ethoxo)", "ωB97M-V": -39.1, "PBE0-D3(BJ)": -37.1, "r²SCAN-D4": -40.3, "ωB97M(2)": -35.5, "CCSD(T)": -28.7}], "agreement": {"margin": 4.0, "all methods": {"on_each_member's_sign": {"agree": 8, "disagree": 0}, "on_each_pair's_order": {"agree": 26, "disagree": 1, "too_close_to_tell": 1}}, "PBE0-D3(BJ) against ωB97M-V": {"on_each_member's_sign": {"agree": 8, "disagree": 0}, "on_each_pair's_order": {"agree": 26, "disagree": 0, "too_close_to_tell": 2}, "mean_difference": 9.8, "mean_absolute_difference_as_percent_of_the_mean_size": 21.1, "mean_absolute_difference_in_changes_between_members_as_percent_of_their_mean_size": 10.6}, "r²SCAN-D4 against ωB97M-V": {"on_each_member's_sign": {"agree": 8, "disagree": 0}, "on_each_pair's_order": {"agree": 26, "disagree": 0, "too_close_to_tell": 2}, "mean_difference": -4.2, "mean_absolute_difference_as_percent_of_the_mean_size": 9.0, "mean_absolute_difference_in_changes_between_members_as_percent_of_their_mean_size": 5.6}, "ωB97M(2) against ωB97M-V": {"on_each_member's_sign": {"agree": 8, "disagree": 0}, "on_each_pair's_order": {"agree": 26, "disagree": 0, "too_close_to_tell": 2}, "mean_difference": 3.47, "mean_absolute_difference_as_percent_of_the_mean_size": 7.5, "mean_absolute_difference_in_changes_between_members_as_percent_of_their_mean_size": 2.7}, "CCSD(T) against ωB97M-V": {"on_each_member's_sign": {"agree": 8, "disagree": 0}, "on_each_pair's_order": {"agree": 26, "disagree": 0, "too_close_to_tell": 2}, "mean_difference": 11.6, "mean_absolute_difference_as_percent_of_the_mean_size": 24.9, "mean_absolute_difference_in_changes_between_members_as_percent_of_their_mean_size": 4.5}}}, {"quantity": "the saddle point's enthalpy over the separate reactants at 298 K, in kJ/mol", "methods_and_checks": ["Single points, in Gaussian bases, on PBE0-D3(BJ) structures, with shared vibrational and spin–orbit terms. CCSD(T) is in a triple-zeta basis, with MP2's correction to quadruple zeta. A member may never have been made. The check that follows covers only the members that are marked as within it. A check on 9 measured activation energies (of β-hydride elimination from alkyls of B, Al and Ga, and of the decay of SiH4, Si2H6 and GeH4) missed its marks, as only 5 gave a saddle in PBE0. With ωB97M-V added for such saddles, 9 of the same cases give one, and ωB97M-V is off by a mean of 10 kJ/mol (6.3%), and most on Si2H6, whose saddle lies under its products. Its changes between like molecules are 83% off, and too few are clear for a verdict. Any complex of the two reactants isn't calculated here. Where a Lewis acid meets a base such as NH3 or H2O, the barrier from their complex can be higher by 100 kJ/mol or more."], "members": [{"member": "SbH3 (X = H)", "ωB97M-V": 143.7, "PBE0-D3(BJ)": 137.9, "r²SCAN-D4": 125.1, "ωB97M(2)": 150.5, "CCSD(T)": 159.9}, {"member": "SbMe3 (X = Me)", "ωB97M-V": 123.3, "PBE0-D3(BJ)": 118.3, "r²SCAN-D4": 104.0, "ωB97M(2)": 131.6, "CCSD(T)": 140.2}, {"member": "SbEt3 (X = Et)", "ωB97M-V": 124.7, "PBE0-D3(BJ)": 119.6, "r²SCAN-D4": 105.2, "ωB97M(2)": 132.7, "CCSD(T)": 141.4}, {"member": "Sb(SiMe3)3 (X = SiMe3, trimethylsilyl)", "ωB97M-V": 189.9, "PBE0-D3(BJ)": 188.3, "r²SCAN-D4": 167.7, "ωB97M(2)": 197.7, "CCSD(T)": 205.5}, {"member": "SbBr3 (X = Br)", "ωB97M-V": 59.0, "PBE0-D3(BJ)": 55.4, "r²SCAN-D4": 41.1, "ωB97M(2)": 64.4, "CCSD(T)": 69.5}, {"member": "SbI3 (X = I)", "ωB97M-V": 68.7, "PBE0-D3(BJ)": 65.7, "r²SCAN-D4": 49.1, "ωB97M(2)": 73.9, "CCSD(T)": 80.6}, {"member": "Sb(NMe2)3 (X = NMe2, dimethylamido)", "note": "The saddle lies below the separate reactants, which first bind to each other.", "ωB97M-V": -41.7, "PBE0-D3(BJ)": -46.4, "r²SCAN-D4": -55.4, "ωB97M(2)": -39.4, "CCSD(T)": -35.9}, {"member": "Sb(OEt)3 (X = OEt, ethoxo)", "note": "The saddle lies below the separate reactants, which first bind to each other.", "ωB97M-V": -16.6, "PBE0-D3(BJ)": -19.6, "r²SCAN-D4": -29.9, "ωB97M(2)": -11.8, "CCSD(T)": -7.1}], "agreement": {"margin": 4.0, "all methods": {"on_each_member's_sign": {"agree": 8, "disagree": 0}, "on_each_pair's_order": {"agree": 27, "disagree": 0, "too_close_to_tell": 1}}, "PBE0-D3(BJ) against ωB97M-V": {"on_each_member's_sign": {"agree": 8, "disagree": 0}, "on_each_pair's_order": {"agree": 27, "disagree": 0, "too_close_to_tell": 1}, "mean_difference": -3.97, "mean_absolute_difference_as_percent_of_the_mean_size": 4.1, "mean_absolute_difference_in_changes_between_members_as_percent_of_their_mean_size": 1.8}, "r²SCAN-D4 against ωB97M-V": {"on_each_member's_sign": {"agree": 8, "disagree": 0}, "on_each_pair's_order": {"agree": 27, "disagree": 0, "too_close_to_tell": 1}, "mean_difference": -18.0, "mean_absolute_difference_as_percent_of_the_mean_size": 18.8, "mean_absolute_difference_in_changes_between_members_as_percent_of_their_mean_size": 3.6}, "ωB97M(2) against ωB97M-V": {"on_each_member's_sign": {"agree": 8, "disagree": 0}, "on_each_pair's_order": {"agree": 27, "disagree": 0, "too_close_to_tell": 1}, "mean_difference": 6.07, "mean_absolute_difference_as_percent_of_the_mean_size": 6.3, "mean_absolute_difference_in_changes_between_members_as_percent_of_their_mean_size": 2.5}, "CCSD(T) against ωB97M-V": {"on_each_member's_sign": {"agree": 8, "disagree": 0}, "on_each_pair's_order": {"agree": 27, "disagree": 0, "too_close_to_tell": 1}, "mean_difference": 12.9, "mean_absolute_difference_as_percent_of_the_mean_size": 13.4, "mean_absolute_difference_in_changes_between_members_as_percent_of_their_mean_size": 5.0}}}]}